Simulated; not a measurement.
{"formula": "Zr6Co2Zn", "space_group": "Immm", "property": "orbital make-up of the electronic states", "method": {"name": "r²SCAN, with Löwdin's projections of the states", "program": "our DFT code", "known_error": "In our tests on 61 crystals, our DFT code and VASP agreed within 0.05 eV on a centre and 1 point on a share nine times in ten, but another choice of orbitals often changes a share by 10 to 60% of itself, and typically moves a centre by 0.1 eV, or by 0.3 for an early metal's d and 0.7 for a metal's p."}, "notes": ["Our DFT code projects the states on free atoms' orbitals, made orthogonal by Löwdin's method, and our own script averages over energy, so counts and shares are approximate.", "A shell's centre is the mean energy of the middle 80% of its filled states, over all its element's atoms, and its marks are the means around their 10% and 90% points. Its count includes its share of the bonds, so a formally empty shell has one too.", "In our tests against measurement (in arXiv:1505.05245 and arXiv:2007.11150), r²SCAN put the d states of Zn and Cd 1.6 to 3.2 eV too high.", "Energies are from the Fermi level, and states are counted down to −12 eV, or −17 for Zr 4d and Zn 3d. A shell may have gaps between its marks, so its centre is a mean and needn't be a level. Weight in a distant band can pull a mark far out, and the centre too.", "Densities of states are of both spins, and are converged to about 5%, except beside narrow peaks and in dips. Those at the Fermi level are averaged over about 0.1 eV, so beside a steep edge they take in its tail.", "The rest of the states lies in shells that aren't named, such as most elements' outer s, or in no orbital, as between the atoms. Most metals' empty p shells aren't projected on, so their neighbours' counts and shares take in part of that weight.", "The remaining notes are on the crystal's structure and ground state.", "r²SCAN puts the magnetic metals Cr, Fe and Co too low in energy beside many of their compounds, so one that has been made can seem unstable, most of all where that element is among its competing phases."], "caution": "The crystal's structure or ground state is in some doubt; see the notes after the results.", "values": {"filled_shells": {"Zr 4d": {"electrons_per_atom": 3.1, "centre_eV": -1.81, "lower_mark_eV": -3.6, "upper_mark_eV": -0.4}, "Co 3d": {"electrons_per_atom": 7.9, "centre_eV": -2.15, "lower_mark_eV": -3.1, "upper_mark_eV": -1.0}, "Zn 3d": {"electrons_per_atom": 9.9, "centre_eV": -7.16, "lower_mark_eV": -7.4, "upper_mark_eV": -6.9}}, "states_at_the_fermi_level_per_eV_per_atom": 0.99, "mean_states_per_eV_per_atom_in_ranges_from_the_fermi_level": {"−1.5 to 0 eV": 1.01, "−0.3 to 0 eV": 0.87, "0 to 0.3 eV": 1.08, "0 to 1.5 eV": 1.17}, "shares_at_the_fermi_level_percent": {"Zr 4d": 73, "Co 3d": 13, "the rest": 14}, "states_at_the_fermi_level_per_eV_per_atom_of_its_element": {"Zr 4d": 1.08, "Co 3d": 0.58, "Zn 3d": 0.022}}, "structure": {"cell": {"a": 8.519, "b": 8.649, "c": 9.519}, "sites": [["Zr", "8l", 0, 0.2989, 0.2289], ["Zr", "8m", 0.1973, 0, 0.1744], ["Zr", "8n", 0.2979, 0.3192, 0], ["Co", "4g", 0, 0.1566, 0], ["Co", "4i", 0, 0, 0.3669], ["Zn", "2b", 0, 0.5, 0.5], ["Zn", "2d", 0.5, 0, 0.5]], "relaxed_in": "r²SCAN", "starting_structure": "a calculated one from the Alexandria database"}, "ground_state": {"method": "r²SCAN", "program": "our DFT code", "energy_above_hull_meV_per_atom": 75, "magnetic_order": "ferromagnetic", "kind_of_order_is_decided_in_this_method": false}, "notes_on_the_results": {"notes": ["Within 1.5 eV of the Fermi level the density of states, per eV and atom and averaged over about 0.1 eV, is highest (1.51) at +0.40 eV. Within 1.5 eV of the Fermi level it is lowest (0.73) at the upper end of that range.", "The remaining notes are on the crystal's structure and ground state.", "DFT often gives a metal weak moments that the real one lacks, so this one's may not be real."]}, "run_times": {"this_property": ["Our DFT code, r²SCAN single point with density of states (18 atoms, 6×6×6 k-mesh, 11×11×11 k-mesh for the density of states, spin-polarised): 4.6 min on 16 vCPUs (Intel Xeon)."]}}